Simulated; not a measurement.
{"formula": "Ca2Au2Ga", "space_group": "Immm", "property": "relaxed structure and formation energy", "method": {"name": "r²SCAN", "program": "our DFT code", "known_error": "On alloys and other crystals with few anions or none in our tests, it missed measured formation enthalpies by 0.05 eV per atom and volumes by 1.5% on average. Its competing phases and elements may have used any of our builds. Put on one zero, their energies agreed within 0.13 meV per atom in nine of ten, but about one magnetic run in fifty ended in another state."}, "notes": ["A learned potential took the relaxation's first steps, and DFT finished it. No distortion of lower symmetry was looked for, except any that an order of spins or orbitals brings, so the crystal may be unstable against one.", "The values with spin–orbit coupling rest on a further run, with no atom moved. All the others leave it out. In our tests on six compounds, our DFT code and VASP differed by 0.01 eV per atom on average in the coupling's effect on the formation energy.", "The hull is built from a list of measured and predicted phases of these elements, in the same method. Most of those were relaxed by a learned potential and then loosely by DFT, which in a few left the potential's cell as it was.", "In our tests the cohesive energies of 22 transition metals missed by 0.4 eV per atom on average, and a compound carries its elements' errors in proportion.", "The states at the Fermi level are averaged over about 0.1 eV.", "The formation energy is relative to fcc Ca, fcc Au and α-Ga.", "Our list of phases has no other structure of this formula, so none was compared."], "values": {"formation_energy_eV_per_atom": -0.737, "energy_above_hull_meV_per_atom": 70, "cohesive_energy_eV_per_atom": 3.51, "band_gap_eV": 0.0, "states_at_fermi_level_per_eV_per_atom": 0.46, "unenhanced_sommerfeld_coefficient_mJ_per_K2_per_mol_of_atoms": 1.08, "density_g_per_cm3": 7.83, "volume_Å3_per_atom": 23.08, "magnetic_order": "none", "formation_energy_with_spin_orbit_eV_per_atom": -0.747, "band_gap_with_spin_orbit_eV": 0.0, "states_at_fermi_level_with_spin_orbit_per_eV_per_atom": 0.51, "dimensions_of_bonding": 3, "is_polar": false, "nearest_neighbours_Å": {"Au–Ga": 2.68, "Ca–Au": 3.12}, "neighbours": {"Ca": "6 Au at 3.12 Å, 4 Ga (2 at 3.41 and 2 at 3.54 Å) and 5 Ca (1 at 3.58 and 4 at 3.82 Å)", "Au": "2 Ga at 2.68 Å, 1 Au at 2.84 Å and 6 Ca at 3.12 Å", "Ga": "4 Au at 2.68 Å and 8 Ca (4 at 3.41 and 4 at 3.54 Å) [distorted icosahedron]"}, "lowest_mixture_of_other_formulas": [{"formula": "CaAuGa", "space_group": "Imm2", "share_of_atoms": 0.6, "formation_energy_eV_per_atom": -0.776, "structure_is_by_analogy": true}, {"formula": "CaAu", "space_group": "P2_1/m", "share_of_atoms": 0.4, "formation_energy_eV_per_atom": -0.853, "structure_is_by_analogy": true}], "energy_above_that_mixture_meV_per_atom": 70}, "structure": {"cell": {"a": 4.247, "b": 6.099, "c": 8.91}, "sites": [["Ca", "4i", 0, 0, 0.2991], ["Au", "4g", 0, 0.2671, 0], ["Ga", "2b", 0, 0.5, 0.5]], "relaxed_in": "r²SCAN", "before_relaxation": {"source": "a calculated one from the Alexandria database", "space_group": "Immm", "cell": {"a": 4.349, "b": 6.183, "c": 8.83}, "sites": [["Ca", "4i", 0, 0, 0.2989], ["Au", "4g", 0, 0.2681, 0], ["Ga", "2b", 0, 0.5, 0.5]]}}, "notes_on_the_results": {"notes": ["The CaAuGa in the mixture lies 7 meV per atom below a measured form, which is in space group Pnma (COD 1510615).", "The relaxed crystal is itself among the listed phases, one built by analogy with a form of Ca₂Cu₂Ga.", "No lower state came from starting with parallel spins."]}, "run_times": {"relaxation_and_ground_state": ["The learned potential PET-MAD, first guess at the structure, which DFT may not use (5 atoms): 12 s on 4 vCPUs (AMD EPYC).", "Our DFT code, r²SCAN single point, 5 runs (5 atoms): from 15 s (256 k-points, light settings) to 41 s (256 k-points, spin-polarised, light settings) on 4 vCPUs (Intel Xeon), summing to 2.1 min.", "Our DFT code, r²SCAN relaxation (5 atoms, 432 k-points, 7 steps): 20 s on 4 vCPUs (Intel Xeon).", "Our DFT code, r²SCAN relaxation (5 atoms, 768 k-points, 5 steps): 14 s on 16 vCPUs (Intel Xeon).", "Our DFT code, r²SCAN single point with band energies (5 atoms, 576 k-points, bands at 323 k-points): 12 s on 16 vCPUs (Intel Xeon).", "Our DFT code, r²SCAN single point with density of states (5 atoms, 256 k-points, 2,048-point k-mesh for the density of states): 24 s on 4 vCPUs (Intel Xeon).", "Our DFT code, r²SCAN+SOC single point with density of states (5 atoms, 256 k-points, 2,048-point k-mesh for the density of states): 41 s on 16 vCPUs (Intel Xeon).", "Together these used 30 vCPU-minutes."]}}